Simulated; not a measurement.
{"formula": "Na2AgPdO4", "space_group": "P2/m", "property": "band gap", "method": {"name": "HSE06, without phonons or spin–orbit coupling", "program": "dft", "known_error": "We have no test on such magnets, and in our tests on 44 magnetic insulators of 3d metals HSE06 missed the measured gap by 0.7 eV on average."}, "notes": ["Whether the gap is direct is judged in the zone of the magnetic cell, which is 4 times as large as the crystal's primitive cell and folds its bands.", "The remaining notes are on the crystal's structure and ground state.", "A non-collinear magnetic order, of which none was calculated, may be lower.", "r²SCAN can choose the wrong magnetic order, or give one to a crystal that really has none."], "caution": "The crystal's structure or ground state is in some doubt; see the notes after the results.", "values": {"band_gap_eV": 1.85, "gap_type": "indirect", "least_direct_gap_eV": 1.94, "sizes_of_the_largest_moments_within_atomic_spheres_μB": {"Ag": 0.46, "O": 0.26}}, "structure": {"cell": {"a": 5.746, "b": 3.079, "c": 6.139, "beta": 117.75}, "sites": [["Na", "1a", 0, 0, 0], ["Na", "1h", 0.5, 0.5, 0.5], ["Ag", "1c", 0, 0, 0.5], ["Pd", "1e", 0.5, 0.5, 0], ["O", "2m", 0.4573, 0, 0.1958], ["O", "2n", 0.1083, 0.5, 0.7732]], "relaxed_in": "r²SCAN", "starting_structure": "a calculated one from the Alexandria database"}, "ground_state": {"method": "r²SCAN", "program": "dft", "energy_above_hull_meV_per_atom": 40, "band_gap_eV": 0.53, "magnetic_order": "antiferromagnetic"}, "notes_on_the_results": {"notes": ["The remaining notes are on the crystal's structure and ground state.", "In its magnetic order, a distortion shifts atoms by up to 0.03 Å, which is averaged out in the structure that is given."]}, "run_times": {"this_property": ["HSE06 single point with band energies (32 atoms, 18 k-points, bands at 7 k-points, spin-polarised): 57 s on 16 vCPUs (AMD EPYC)."]}}